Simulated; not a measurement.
{"material": "amorphous Fe₇₉W₁₃Ta₈", "nominal_atomic_percent": {"Fe": 79.0, "Ta": 8.0, "W": 13.0}, "how_its_cells_were_made": "The learned potential PET-OMat-S 1.0 cooled 4 melts of about 100 atoms (starting temperature 1900 to 2000 K) at 15 to 45 K/ps, with its pressure corrected to DFT's, to 45% of their starting temperature, and then to 300 K in a few ps. VASP, in r²SCAN at one k-point, with collinear spin from a ferromagnetic start, then relaxed each glass's atoms and volume at 0 K. So fast a quench leaves more disorder than a real glass has, and the composition may really crystallise or unmix.", "cell": "Number 4 of 4. One cell's values scatter about the glass's.", "atoms_in_the_cell": {"Fe": 79, "Ta": 8, "W": 13}, "structure": {"method": "A learned potential's quench, relaxed in r²SCAN by VASP.", "cubic_cell_side_angstrom": 10.909, "positions_angstrom": {"Fe": [[10.79, 5.7, 0.16], [7.28, 3.47, 1.86], [9.69, 6.22, 4.01], [3.39, 0.35, 0.45], [0.72, 2.85, 2.94], [2.16, 7.38, 7.75], [5.53, 10.82, 5.02], [3.36, 9.15, 9.95], [1.25, 9.98, 0.02], [4.95, 4.21, 5.7], [5.98, 5.93, 1.64], [9.61, 3.57, 7.84], [7.97, 1.3, 5.16], [6.17, 8.52, 5.35], [8.75, 4.35, 10.03], [7.47, 2.37, 8.5], [6.53, 7.59, 7.71], [0.32, 6.83, 5.91], [0.4, 5.31, 2.42], [4.55, 7.51, 0.37], [2.63, 6.0, 5.44], [10.0, 0.46, 0.77], [5.14, 9.84, 0.9], [8.32, 10.83, 9.48], [3.88, 8.83, 4.56], [7.13, 4.87, 3.85], [2.82, 4.25, 3.63], [10.37, 6.29, 8.29], [10.42, 8.73, 4.43], [5.59, 1.41, 1.61], [3.31, 6.16, 1.96], [0.33, 9.4, 2.16], [0.34, 3.94, 9.62], [10.66, 10.66, 9.02], [9.48, 5.06, 5.98], [5.16, 8.24, 2.63], [7.41, 10.46, 0.71], [1.02, 1.9, 7.8], [9.95, 7.5, 1.98], [7.22, 8.08, 1.1], [1.94, 8.68, 5.89], [8.1, 1.22, 2.57], [9.15, 3.5, 3.67], [6.29, 3.74, 10.47], [1.47, 7.33, 3.58], [9.05, 6.9, 10.34], [0.68, 4.69, 4.63], [8.88, 9.68, 2.5], [1.75, 10.03, 3.96], [6.25, 8.96, 9.73], [3.1, 0.21, 5.93], [3.35, 1.12, 8.46], [5.87, 5.14, 8.0], [6.41, 2.52, 3.96], [9.88, 1.97, 9.58], [9.52, 9.14, 0.12], [3.1, 2.2, 2.11], [4.36, 5.05, 10.43], [4.19, 2.15, 4.33], [4.87, 3.08, 8.48], [10.7, 8.76, 7.25], [6.54, 10.2, 2.99], [2.86, 9.09, 1.84], [6.82, 6.04, 5.86], [4.52, 7.0, 6.47], [4.43, 7.15, 8.91], [4.09, 2.61, 10.81], [1.91, 10.11, 8.17], [4.81, 3.92, 2.14], [8.65, 8.5, 8.69], [1.43, 0.59, 2.07], [1.92, 1.63, 4.47], [2.93, 2.94, 6.44], [8.15, 5.66, 8.04], [1.42, 7.42, 0.96], [8.3, 9.9, 4.82], [3.56, 5.13, 7.67], [3.91, 0.03, 3.1], [2.61, 3.48, 9.09]], "Ta": [[1.08, 4.65, 7.25], [1.39, 1.66, 10.52], [8.55, 5.55, 1.64], [4.43, 9.51, 7.43], [7.13, 10.24, 7.23], [5.63, 0.63, 9.66], [4.92, 6.21, 4.03], [10.1, 3.14, 1.1]], "W": [[2.15, 6.01, 9.81], [8.67, 7.64, 6.22], [9.27, 0.98, 7.22], [0.45, 10.83, 6.06], [2.09, 4.18, 0.84], [6.7, 6.4, 10.09], [10.29, 0.64, 3.73], [10.55, 2.63, 5.61], [7.66, 7.56, 3.57], [7.83, 1.89, 0.07], [7.51, 3.5, 6.21], [0.47, 8.14, 9.6], [5.44, 1.6, 6.68]]}}, "density": {"method": "The volume that VASP's r²SCAN gave after the learned potential's quench.", "known_error": "Against 31 measured amorphous metals it was 3% high on average, and its root-mean-square error in a change was 9%.", "g_per_cm3": 10.6}}